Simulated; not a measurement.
{"film": "amorphous In–Ga–Zn oxide (In:Ga:Zn = 2:1:1)", "defect": "one added H", "method": "Plane-wave PAW DFT in VASP 6.6.1, with the potentials In_d, Ga_d_GW, Zn, O and H, at 450 eV, in a periodic amorphous cell of about 72 metal atoms, made self-consistent at the one k-point (¼, ¼, ¼). Each run begins with a rough one in PBEsol, which in a charged cell gives a BRMIX warning, as it starts from neutral atoms. Every run is a single point at a structure that r²SCAN relaxed in our DFT code, in a cell that a learned potential had quenched. A defect's structure is a minimum from a search about one site. It needn't be the lowest there, nor its charge the stable one. The cell has one defect for about 100 O, and a uniform background cancels any charge. Its O are matched to the perfect film's by the least movement, which also names any vacant site, and a distance from the defect is from the nearest of that site and its H. r²SCAN and LAK are meta-GGAs, and HSE06 is a screened hybrid. A quadrupole coupling, as NMR sees it, is C_Q = eQV_zz/h, where V_zz is the largest principal value in size of the electric field gradient at the nucleus, with the atoms at rest and no spin. η is that tensor's asymmetry, from 0 to 1, and near 1 the sign of C_Q means little. Q is 2.85783 for ²H, −25.58 for ¹⁷O, 772 for ¹¹⁵In, 107 for ⁷¹Ga and 122 for ⁶⁷Zn, in mb (Pyykkö, Mol. Phys. 116, 1328, 2018), the last good to 8%. The cores are frozen, so their polarisation is left out. The atoms described are any H, any hydroxyl's O, the nearest metal to any H on metal and, where electrons are trapped, the nearby metal or pair of metals whose spheres gain most s electrons in r²SCAN. Beside an H, those must also match the metals that hold the electrons in our DFT code. If that leaves no O or no metal, the most changed one is added, which is that within 4 Å whose 1s level the defect moves most, up or down. In, Ga and Zn count as bonded to O within 2.65, 2.35 and 2.5 Å, and to H within 2.45, 2.2 and 2.25, and H to O within 1.3.", "film's_making": "The film is modelled by 8 cubic, periodic and stoichiometric cells of 171 atoms, with no surface and no hydrogen of their own. A learned potential cooled each from a melt, at 10 K/ps from 1,900 to 700 K, at no pressure. r²SCAN relaxed the cells to zero pressure, though a cube keeps a shear stress of about 1 GPa, and aged them: it put a vacancy (neutral, and +2) or a proton at each O, or a hydride beside each metal atom, relaxed, undid that and relaxed again, and kept any form that was over 0.04 eV lower with no O–O or metal–metal bond. A wider search can still find lower ones. A sputtered or ALD film isn't made so, and its structure may differ.", "known_errors": "Against PySCF's r²SCAN with all electrons in 11 small molecules, the gradients at In, Ga and Zn were on average 10 to 12% too small with the usual potentials, and 2 to 4% with semicore ones, which free the next s and p shells. With either they were about 4% too small at O, and 3% too large at H. In four cells of amorphous InGaZnO₄, semicore potentials raised In's by 10%, Ga's by 9% and Zn's by 4%. No value here is corrected for that. In five defects' cells with the usual potentials, a cutoff of 600 eV or four k-points moved an element's in r²SCAN by under 1% on average. No larger cell was tried, and no second code has repeated a film.", "lab_check": "Against seven measured couplings of Zn, Ga and O in crystalline oxides and hydroxides, r²SCAN's median miss was 20%, which misses our bar of 15%, LAK's 20% and HSE06's 18%. r²SCAN's were 20 to 26% too small at three Ga, 43% at the one Zn, and up to 17% too large at three O. With semicore potentials, which we tried afterwards, its median miss was 18%. We found none at In or H, or in a film.", "series": "Quadrupole couplings: added H atoms in amorphous In–Ga–Zn oxide (In:Ga:Zn = 2:1:1)", "cell": {"name": "cell 2, site 84", "atoms_with_no_defect": "In36 Ga18 Zn18 O99", "side_Å": 13.01, "film's_density_g/cm³": 6.1}, "charge": "+1", "hydrogen_is": "a hydroxyl", "atoms_within_4_Å_of_the_defect_or_described_below,_by_their_numbers_in_this_cell,_xyz_in_Å": "H 171: 0.00 0.00 0.00; O 93: 0.68 -0.33 0.65; O 162: -1.05 0.71 -1.10; Zn 54: -0.13 0.35 2.38; In 0: 2.54 0.33 -0.23; Zn 55: 1.13 -2.32 0.21; O 84: 1.52 -0.36 -2.08; O 117: -0.99 1.89 1.65; Ga 39: -1.95 1.88 0.09; O 72: -0.61 -2.57 -0.90; In 7: -2.03 -1.05 -1.69; In 2: 0.67 1.58 -2.34; O 138: -1.09 -1.42 2.53; O 141: 1.94 2.33 -0.83; O 97: 2.93 -1.36 1.38; Zn 70: -2.79 -1.67 1.38; In 21: 0.53 -2.46 -2.70; O 153: 2.18 -2.88 -1.40; O 110: -3.69 1.29 0.06; O 103: -3.30 -2.10 -0.46", "about_this_form": ["The film doesn't go back once this defect is undone, so its changes include a lasting rearrangement."], "nuclei": [{"nucleus": "²H of atom 171", "is": "a hydroxyl's H", "neighbours_(and_how_many_O_each_metal_has)": "nearest O at 0.996 and 1.68 Å; its O has Zn at 2.02 Å (4 O), Zn at 2.09 Å (5 O), In at 2.17 Å (6 O)", "C_Q_MHz": {"r²SCAN": 0.199, "LAK": 0.197, "HSE06": 0.199}, "η": {"r²SCAN": 0.03, "LAK": 0.04, "HSE06": 0.03}}, {"nucleus": "¹⁷O of atom 93", "is": "a hydroxyl's O", "neighbours_(and_how_many_O_each_metal_has)": "Zn at 2.02 Å (4 O), Zn at 2.09 Å (5 O), In at 2.17 Å (6 O); H at 0.996 Å", "from_the_defect_Å": 1.0, "in_the_perfect_film": "Ga at 1.85 Å (4 O), Zn at 1.87 Å (3 O), Zn at 2.00 Å (5 O)", "moved_from_there_Å": 1.14, "in_the_perfect_film_in_r²SCAN": {"C_Q_MHz": 5.74, "η": 0.47}, "C_Q_MHz": {"r²SCAN": -3.68, "LAK": -4.04, "HSE06": -3.72}, "η": {"r²SCAN": 0.43, "LAK": 0.36, "HSE06": 0.43}}, {"nucleus": "⁶⁷Zn of atom 54", "is": "the most changed metal within 4 Å", "neighbours": "O at 1.91, 2.02, 2.02 and 2.08 Å; nearest metal In at 3.10 Å", "from_the_defect_Å": 2.41, "in_the_perfect_film": "O at 1.87, 1.87 and 2.03 Å; nearest metal Ga at 3.24 Å", "moved_from_there_Å": 0.57, "in_the_perfect_film_in_r²SCAN": {"C_Q_MHz": 47.2, "η": 0.47}, "C_Q_MHz": {"r²SCAN": 21.7, "LAK": 22.1, "HSE06": 21.9}, "η": {"r²SCAN": 0.54, "LAK": 0.54, "HSE06": 0.56}}], "other_atoms_within_4_Å": {"columns": "the atom (and its neighbours), its distance from the defect in Å, C_Q in MHz in the perfect film in r²SCAN, the same here in r²SCAN, LAK and HSE06, and η here in r²SCAN", "rows": ["O 162 (In2Ga) 1.68 5.43 4.11 3.85 4.35 0.54", "In 0 (6 O, was 5 O) 2.57 223 150 148 156 0.94", "Zn 55 (5 O) 2.59 -20.2 7.5 7.7 7.8 0.83", "O 84 (In3Zn, was In2Zn2) 2.60 2.06 -2.81 -2.67 -2.97 0.93", "O 117 (InGaZn) 2.69 4.95 5.54 5.13 5.77 0.20", "Ga 39 (4 O) 2.71 -11.6 -9.6 -9.5 -10.0 0.95", "O 72 (In3Zn) 2.79 -1.82 1.52 1.52 1.55 0.82", "In 7 (5 O) 2.84 139 -102 -102 -108 0.63", "In 2 (6 O) 2.91 233 254 252 266 0.59", "O 138 (GaZn2, was InGa2Zn) 3.10 2.77 4.43 4.26 4.52 0.67", "O 141 (In3Zn) 3.14 -2.06 -2.27 -2.05 -2.39 0.81", "O 97 (InGaZn2) 3.51 2.57 4.55 4.26 4.74 0.43", "Zn 70 (4 O) 3.53 24.3 -13.8 -14.0 -14.4 0.77", "In 21 (6 O, was 5 O) 3.69 -187 216 214 226 0.79", "O 153 (In2Zn2) 3.87 -2.29 3.53 3.31 3.70 0.29", "O 110 (In2Ga, was In2GaZn) 3.91 -2.62 4.04 3.77 4.26 0.70", "O 103 (InGaZn) 3.93 4.68 5.90 5.57 6.10 0.71"]}, "run_times": ["r²SCAN ground state, with core levels and field gradients, in VASP, 2 runs (171 to 172 atoms): 487 to 875 s each on 16 vCPUs (AMD EPYC).", "LAK ground state, with core levels and field gradients, in VASP (172 atoms): 1,030 s on 16 vCPUs (AMD EPYC).", "HSE06 ground state, with core levels and field gradients, in VASP (172 atoms): 3,904 s on 16 vCPUs (AMD EPYC)."]}